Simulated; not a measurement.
{"formula": "La2Ni7", "space_group": "P6_3/mmc", "property": "Bader charges", "method": {"name": "r²SCAN, with Bader's analysis of the density", "program": "our DFT code", "known_error": "In our tests on over 100 crystals, our DFT code's and VASP's mean charges of an element differed by 0.01 e in the median, and by about 0.3 e at most, in perchlorates, where our DFT code's match a calculation with all the electrons."}, "notes": ["Sites are numbered by element in the order of the structure's list, and are given only where an element's atoms differ by 0.05 e or more.", "A Bader charge is not an oxidation state: in a salt it's usually smaller, and in an alloy it also counts how the atoms share the space.", "Our own script averages the atoms' charges, and gives any maximum of the density on a bond between two like atoms of a non-metal or metalloid to those atoms.", "Electrons between the atoms, as in an electride, count as an atom's unless the density has a maximum there.", "The remaining notes are on the crystal's structure and ground state.", "r²SCAN can give a metal moments that are too large, or that the real one lacks, and can choose the wrong order."], "caution": "The crystal's structure or ground state is in some doubt; see the notes after the results.", "values": {"mean_charges_e": {"La": 1.29, "Ni": -0.37}, "charges_of_unlike_sites_e": {"La1": 1.16, "La2": 1.41, "Ni1": -0.53, "Ni2": -0.27, "Ni3": -0.28, "Ni4": -0.31, "Ni5": -0.43}, "mean_basin_volumes_Å3": {"La": 19.3, "Ni": 13.3}}, "structure": {"cell": {"a": 4.99, "c": 24.479}, "sites": [["La", "4f", "1/3", "2/3", 0.0308], ["La", "4f", "1/3", "2/3", 0.174], ["Ni", "2a", 0, 0, 0], ["Ni", "4e", 0, 0, 0.1693], ["Ni", "4f", "1/3", "2/3", 0.6684], ["Ni", "6h", 0.833, 0.666, 0.25], ["Ni", "12k", 0.1659, 0.3318, 0.5881]], "relaxed_in": "r²SCAN", "starting_structure": "a measured one from the Crystallography Open Database"}, "ground_state": {"method": "r²SCAN", "program": "our DFT code", "energy_above_hull_meV_per_atom": 0, "magnetic_order": "ferromagnetic", "kind_of_order_is_decided_in_this_method": false}, "notes_on_the_results": {"notes": ["The remaining notes are on the crystal's structure and ground state.", "The magnetic order is undecided, since the lowest states are too close to rank with confidence."]}, "run_times": {"this_property": ["Our DFT code, r²SCAN single point with Bader charges (36 atoms, 200 k-points, spin-polarised): 5.0 min on 16 vCPUs (Intel Xeon)."]}}